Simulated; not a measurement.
{"formula": "Li2TlGaSe4", "space_group": "I-4", "property": "band gap under pressure", "method": {"name": "r²SCAN+rVV10, from cells of slightly less and more volume with the shape and atoms relaxed, at 0 K", "program": "dft", "known_error": "In our tests of r²SCAN on nine mostly stiff crystals without moments, the gap's dE/d ln V was on average 1.0 eV from the measured one and its dE/dP 7 meV per GPa, though a soft crystal's error per GPa can be many times that."}, "notes": ["The slopes leave out spin–orbit coupling, which can change them.", "The remaining notes are on the crystal's structure and ground state.", "The gap in r²SCAN+rVV10 is typically 20 to 30% too narrow, by our tests.", "With spin–orbit coupling a gap in r²SCAN+rVV10 is usually too narrow, so it needn't be nearer the real one than the gap without."], "values": {"gap_slope_with_pressure_meV_per_GPa": 52.8, "gap_slope_with_log_volume_eV": -1.93, "least_direct_gap_slope_with_log_volume_eV": -1.93, "hydrostatic_bulk_modulus_GPa": 36.6}, "structure": {"cell": {"a": 5.902, "c": 11.414}, "sites": [["Li", "2a", 0, 0, 0], ["Li", "2c", 0, 0.5, 0.25], ["Tl", "2b", 0, 0, 0.5], ["Ga", "2d", 0, 0.5, 0.75], ["Se", "8g", 0.2286, 0.2485, 0.8666]], "relaxed_in": "r²SCAN+rVV10", "starting_structure": "a calculated one from the Open Quantum Materials Database"}, "ground_state": {"method": "r²SCAN+rVV10", "program": "dft", "energy_above_hull_meV_per_atom": 0, "band_gap_eV": 1.69, "band_gap_with_spin_orbit_eV": 1.58, "magnetic_order": "none"}, "notes_on_the_results": {"notes": ["With 2% less and more volume (steps of 0.02 in ln V), and the shape and atoms relaxed, the pressure changes by +0.76 and −0.70 GPa, which is a bulk modulus of 36.6 GPa. Each 1% of volume changes a by 0.40% and c by 0.20%.", "The r²SCAN+rVV10 gap changes by +38 meV when squeezed and by −40 meV when stretched, so dE/d ln V is −1.93 eV and dE/dP is 52.8 meV per GPa.", "The gap stays direct, so the least direct gap has nearly the same slope."]}, "run_times": {"this_property": ["r²SCAN+rVV10 relaxation in a fixed cell, 5 runs (8 atoms, 200 k-points): from 6 s (1 step) to 14 s (2 steps) on 16 vCPUs, summing to 52 s.", "r²SCAN+rVV10 single point with band energies, 3 runs (8 atoms, 4×4×4 k-mesh, bands at 44 k-points): 20 to 23 s each on 4 vCPUs (Intel Xeon), summing to 66 s.", "Together these used 18 vCPU-minutes."]}}